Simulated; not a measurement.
{"formula": "As2Se3", "space_group": "C2/m", "property": "a dopant's or impurity's charge states, levels and formation energy", "of": {"defect": "Ge on As's site", "site": ["As", "4i", 0.2954, 0, 0.8623]}, "series": ["Guests on As's site in As2Se3 (C2/m)", "Ge on As's site in different crystals"], "results": {"r²SCAN+rVV10": {"method": {"name": "r²SCAN+rVV10 supercell at one k-point, searched from several starting structures in PBEsol, corrected for its size, and set against HSE06's band edges, with the energies of the states that are stable or nearly so from a larger supercell of 100 atoms at four k-points", "program": "VASP 6.6.1 for the supercells and the alignment of the band edges, and our DFT code for the host's permittivities, gap in HSE06 and competing phases, with our own scripts for the search, the relaxations and the size correction", "known_error": "As it's run here, 23 levels of single acceptors were 0.20 eV from measured ones on average, or 48% of their mean depth, and mostly too deep. It gave no value for 1 more, which may be the harder ones. For impurities of all sorts it missed our pass mark in Ge, since it lacked over a fifth of the levels and it often mistook the change from one guest to another: 29 levels were 24% of the gap off on average, and mostly too high. The tests of the method as it's run here weren't blind: the calculation, and our rules for which values count, were refined after results on those cases had been seen, though nothing was fitted to them. With earlier builds and no larger supercell, a blind test missed our pass mark on 15 acceptors, whose depths were 0.20 eV from measured ones on average (75% of the mean depth), and mostly too large. Formation energies were checked only for 8 interstitial 3d metals in Si, and were 0.43 eV (16%) from measured ones on average, and mostly too low.", "formation_energies": "They are VASP's, all shifted by under 0.01 eV, which is our DFT code's difference from it on single points at a charge of −1, each with its own elements. That is because VASP's PAW files here are lighter."}, "values": {"host_band_gap_in_HSE06_eV": 1.06, "stable_charges": [1, 0, -1], "transition_levels": [{"charges": "+1/0", "above_valence_band_eV": 0.35, "below_conduction_band_eV": 0.71}, {"charges": "0/-1", "above_valence_band_eV": 0.5, "below_conduction_band_eV": 0.56}], "formation_energy_with_fermi_level_at_valence_band_top_eV": {"+1": 0.18, "0": 0.53, "-1": 1.03}, "formation_energy_with_fermi_level_in_mid_gap_eV": 0.5, "growth_for_these_energies": {"favours_the_defect": "most", "chemical_potentials_from_elements_at_0_K_eV": {"Ge": -0.49, "As": 0.0}, "in_equilibrium_with": ["elemental As", "solid GeSe₂ from the Materials Project"]}, "unpaired_electrons": {"+1": 0, "0": 1, "-1": 0}}, "bader_charges": {"method": "Bader's partition of r²SCAN+rVV10's density in our DFT code, on VASP's structures and spins, in units of e. They are usually much smaller than formal charges.", "by_the_cell's_charge": {"+1": {"guest": 1.0, "atom_that_it_replaces": 0.66, "nearest_neighbours": [{"element": "Se", "count": 4, "mean_charge": -0.42, "in_the_perfect_crystal": -0.39}]}, "0": {"guest": 0.87, "atom_that_it_replaces": 0.66, "nearest_neighbours": [{"element": "Se", "count": 6, "mean_charge": -0.44, "in_the_perfect_crystal": -0.4}]}, "−1": {"guest": 0.76, "atom_that_it_replaces": 0.66, "nearest_neighbours": [{"element": "Se", "count": 6, "mean_charge": -0.47, "in_the_perfect_crystal": -0.4}]}}}, "second_code": {"method": "Our DFT code repeated the stable states in r²SCAN+rVV10 as single points on VASP's structures and spins, with its own PAW files and its own energies of the elements. It then searched each for a lower electronic state, with the spin free and the atoms held. The structures, the band edges, any change in a larger supercell and any hydrogen-like estimate are taken from the first calculation, so those aren't checked.", "levels_above_valence_band": {"(+1/0)": {"VASP_eV": 0.35, "dft_eV": 0.35, "difference_as_percent_of_the_gap": -0.1}, "(0/−1)": {"VASP_eV": 0.5, "dft_eV": 0.51, "difference_as_percent_of_the_gap": 0.4}}, "formation_energy_from_the_elements_in_mid_gap": {"VASP_eV": 0.01, "dft_eV": 0.01}, "search_by_charge": {"+1": "It found no state more than 0.05 eV lower.", "0": "It found no state more than 0.05 eV lower.", "−1": "It found no state more than 0.05 eV lower."}}}, "HSE06": {"method": {"name": "HSE06 supercell at one k-point, with the atoms relaxed from where r²SCAN+rVV10 left them after a search in PBEsol, and also from where the other hybrid did, and corrected for its size, with r²SCAN+rVV10's changes of energy in a larger supercell of 100 atoms at four k-points", "program": "Our DFT code, after the semilocal runs in VASP 6.6.1, with our own scripts for the search, the relaxations and the size correction", "known_error": "As it's run here, 22 levels of single acceptors were 0.12 eV from measured ones on average, or 29% of their mean depth. It gave no value for 2 more, which may be the harder ones. For impurities of all sorts it missed our pass mark in Ge, since it lacked over a fifth of the levels and it often mistook the change from one guest to another: 30 levels were 24% of the gap off on average, and mostly too high. The tests of the method as it's run here weren't blind: the calculation, and our rules for which values count, were refined after results on those cases had been seen, though nothing was fitted to them."}, "values": {"host_band_gap_eV": 1.02, "stable_charges": [1, -1], "further_charges_may_be_stable": true, "transition_levels": [{"charges": "+1/-1", "above_valence_band_eV": 0.59, "below_conduction_band_eV": 0.44}]}}, "DD-RSH-CAM": {"method": {"name": "DD-RSH-CAM supercell at one k-point, with the atoms relaxed from where r²SCAN+rVV10 left them after a search in PBEsol, and also from where the other hybrid did, and corrected for its size, with r²SCAN+rVV10's changes of energy in a larger supercell of 100 atoms at four k-points", "program": "Our DFT code, after the semilocal runs in VASP 6.6.1, with our own scripts for the search, the relaxations and the size correction", "known_error": "As it's run here, 20 levels of single acceptors were 0.53 eV from measured ones on average, or 122% of their mean depth, and mostly too deep. We count that as a miss. It gave no value for 4 more, which may be the harder ones. For impurities of all sorts it missed our pass mark in Ge, since it lacked over a fifth of the levels and it often mistook the change from one guest to another: 30 levels were 23% of the gap off on average, and mostly too high. The tests of the method as it's run here weren't blind: the calculation, and our rules for which values count, were refined after results on those cases had been seen, though nothing was fitted to them."}, "values": {"host_band_gap_eV": 0.94, "stable_charges": [1, -1], "further_charges_may_be_stable": true, "transition_levels": [{"charges": "+1/-1", "above_valence_band_eV": 0.48, "below_conduction_band_eV": 0.46}]}}}, "formation_energy_from_the_elements_in_mid_gap": {"about": "The guest comes from its element at 0 K, and any atom that it replaces returns to its own, so no compound limits their chemical potentials. The Fermi level is in the middle of HSE06's gap, and each method has its own lowest charge there. The elements have r²SCAN's structures and magnetic orders in each method, but for weak moments and moves worth under 0.05 eV, and any change that r²SCAN found in a larger supercell is added in each. Unless it's noted otherwise, the r²SCAN and rev-vdW-DF2 values are VASP's, shifted by our DFT code's difference from it on single points in r²SCAN. The HSE06 value comes from the same code and supercells as its levels, with no dispersion forces. The rev-vdW-DF2 value comes from single points in VASP on r²SCAN's structures and spins, at each charge within 0.5 eV of the lowest in r²SCAN. HSE06's and rev-vdW-DF2's formation energies haven't been checked against measurements. The charge in mid-gap is −1 in r²SCAN+rVV10, +1 in HSE06, −1 in rev-vdW-DF2.", "r²SCAN+rVV10": {"program": "VASP, shifted towards our DFT code", "charge": -1, "energy_eV": 0.01}, "HSE06": {"program": "our DFT code", "charge": 1, "energy_eV": -0.15, "by_charge_with_fermi_level_at_valence_band_top_eV": {"+1": -0.66, "−1": 0.51}}, "rev-vdW-DF2": {"program": "VASP, shifted towards our DFT code", "charge": -1, "energy_eV": 0.02}, "agreement": {"on_the_sign": "too near zero to tell", "spread_eV": 0.17}}, "explaining_quantities": {"about": "These are for the first supercell, and the charges that came out stable, except those whose energy is only an estimate. Each functional relaxes from the last one's structure, and stops once it's predicted to gain under 8 meV more (16 in r²SCAN, after its first step), so distances may be a few hundredths of an Å off its own minimum, or still the last one's. One k-point can split bonds that should be equal, by as much as 6% for a soft centre in a narrow gap, and so a splitting of that size doesn't show a real distortion. A guest's move off its site may be false too. Orbitals are Kohn–Sham ones at the supercell's one k-point, which misses the band edges, and count from that functional's own valence-band top with no correction for the cell's charge, so they aren't transition levels. The nearest atoms needn't all be bonded.", "host_band_edges_on_r²SCAN+rVV10's_structure_with_the_mean_potentials_aligned": {"r²SCAN+rVV10": {"valence_band_top_eV": 0.0, "conduction_band_bottom_eV": 0.74}, "HSE06": {"valence_band_top_eV": -0.15, "conduction_band_bottom_eV": 0.91}}, "host_static_permittivity_in_r²SCAN_principal_values": [13.2, 77.5, 100.7], "r²SCAN+rVV10": {"moments_and_shares": "within VASP's atomic spheres", "nearest_atoms_of_the_replaced_atom_Å": {"Se": [2.53, 2.61, 2.61, 2.76, 2.76, 2.83]}, "by_charge": {"+1": {"nearest_atoms_Å": {"Se": [2.37, 2.38, 2.39, 2.4], "As": [3.36, 3.37]}, "guest_off_its_site_Å": 0.81, "largest_move_of_a_host_atom_Å": 0.54, "the_cell's_moment_μB": 0, "highest_filled_orbital": {"eV": -0.22, "percent_on_the_guest": 0}, "lowest_empty_orbital": {"eV": 1.16, "percent_on_the_guest": 3}}, "0": {"no_atom_moved_in_this_functional": true, "nearest_atoms_Å": {"Se": [2.54, 2.62, 2.62, 2.72, 2.72, 2.78]}, "guest_off_its_site_Å": 0.03, "largest_move_of_a_host_atom_Å": 0.04, "the_cell's_moment_μB": 1, "moment_on_the_guest_μB": 0.16, "highest_filled_orbital": {"eV": 0.19, "percent_on_the_guest": 20}, "lowest_empty_orbital": {"eV": 0.43, "percent_on_the_guest": 22}}, "-1": {"nearest_atoms_Å": {"Se": [2.62, 2.69, 2.69, 2.76, 2.76, 2.84]}, "guest_off_its_site_Å": 0.06, "largest_move_of_a_host_atom_Å": 0.07, "the_cell's_moment_μB": 0, "highest_filled_orbital": {"eV": 0.2, "percent_on_the_guest": 20}, "lowest_empty_orbital": {"eV": 1.01, "percent_on_the_guest": 1}}}}, "HSE06": {"moments_and_shares": "Hirshfeld's and Voronoi's, in our DFT code", "nearest_atoms_of_the_replaced_atom_Å": {"Se": [2.51, 2.6, 2.6, 2.76, 2.76, 2.83]}, "by_charge": {"+1": {"nearest_atoms_Å": {"Se": [2.36, 2.36, 2.37, 2.37], "As": [3.26, 3.38]}, "guest_off_its_site_Å": 0.83, "largest_move_of_a_host_atom_Å": 0.61, "the_cell's_moment_μB": 0, "highest_filled_orbital": {"percent_on_the_guest": 0}, "lowest_empty_orbital": {"eV": 1.61, "percent_on_the_guest": 2}}, "-1": {"nearest_atoms_Å": {"Se": [2.64, 2.71, 2.71, 2.77, 2.77, 2.83]}, "guest_off_its_site_Å": 0.08, "largest_move_of_a_host_atom_Å": 0.08, "the_cell's_moment_μB": 0, "highest_filled_orbital": {"eV": 0.15, "percent_on_the_guest": 14}, "lowest_empty_orbital": {"eV": 1.37, "percent_on_the_guest": 0}}}}, "DD-RSH-CAM": {"moments_and_shares": "Hirshfeld's and Voronoi's, in our DFT code", "nearest_atoms_of_the_replaced_atom_Å": {"Se": [2.52, 2.6, 2.6, 2.76, 2.76, 2.82]}, "by_charge": {"+1": {"nearest_atoms_Å": {"Se": [2.37, 2.37, 2.38, 2.38], "As": [3.33, 3.36]}, "guest_off_its_site_Å": 0.85, "largest_move_of_a_host_atom_Å": 0.61, "the_cell's_moment_μB": 0, "highest_filled_orbital": {"percent_on_the_guest": 1}, "lowest_empty_orbital": {"eV": 1.47, "percent_on_the_guest": 2}}, "-1": {"nearest_atoms_Å": {"Se": [2.65, 2.7, 2.7, 2.77, 2.77, 2.82]}, "guest_off_its_site_Å": 0.08, "largest_move_of_a_host_atom_Å": 0.08, "the_cell's_moment_μB": 0, "highest_filled_orbital": {"eV": 0.18, "percent_on_the_guest": 14}, "lowest_empty_orbital": {"eV": 1.29, "percent_on_the_guest": 0}}}}}, "structure": {"host": {"relaxed_in": "r²SCAN+rVV10", "relaxed_by": "our DFT code", "cell": {"a": 13.681, "b": 3.733, "c": 9.505, "beta": 94.74}, "sites": [["As", "4i", 0.1153, 0, 0.4327], ["As", "4i", 0.2954, 0, 0.8623], ["Se", "4i", 0.131, 0, 0.966], ["Se", "4i", 0.2728, 0, 0.3345], ["Se", "4i", 0.4666, 0, 0.7111]], "starting_structure": "a measured one from the Crystallography Open Database"}, "defect_in_r²SCAN+rVV10": {"supercell_vectors_Å": [[-0.808, 0.0, 9.471], [6.841, -9.333, 0.016], [6.841, 9.333, 0.016]], "the_16_nearest_atoms_from_the_guest_by_charge_Å": {"+1": [["Se", -2.37, 0.02, 0.13], ["Se", 0.54, -2.0, 1.17], ["Se", 0.54, 2.01, 1.17], ["Se", 1.4, 0.01, -1.95], ["As", -1.89, 1.93, 2.0], ["As", -1.89, -1.94, 2.01], ["Se", -1.53, -1.95, -2.68], ["Se", -1.53, 1.95, -2.7], ["As", -0.6, -3.91, -0.69], ["As", -0.59, 3.92, -0.69], ["Se", 2.33, 0.01, 3.31], ["Se", -1.2, 0.0, 3.87], ["As", 0.69, -1.95, -3.54], ["As", 0.67, 2.0, -3.61], ["Se", 3.99, -1.84, 0.36], ["Se", 3.99, 1.85, 0.36]], "0": [["Se", -2.32, 0.0, 1.04], ["Se", 0.89, -1.86, 1.62], ["Se", 0.89, 1.86, 1.62], ["Se", -0.73, 1.85, -1.85], ["Se", -0.73, -1.85, -1.85], ["Se", 2.42, 0.0, -1.36], ["As", -1.44, 1.86, 2.62], ["As", -1.43, -1.86, 2.62], ["As", 1.5, -1.88, -2.75], ["As", 1.5, 1.88, -2.75], ["As", 0.03, 3.74, 0.05], ["As", 0.02, -3.74, 0.05], ["Se", -2.31, 3.72, 1.02], ["Se", -2.31, -3.73, 1.02], ["Se", -0.69, 0.0, 4.52], ["As", -2.12, 0.0, -4.08]], "-1": [["Se", -2.39, 0.0, 1.09], ["Se", 0.85, 1.91, 1.69], ["Se", 0.85, -1.91, 1.7], ["Se", -0.78, 1.88, -1.86], ["Se", -0.78, -1.88, -1.87], ["Se", 2.47, 0.0, -1.4], ["As", -1.47, -1.83, 2.64], ["As", -1.47, 1.83, 2.63], ["As", 1.46, -1.88, -2.71], ["As", 1.46, 1.88, -2.71], ["As", -0.01, 3.71, 0.08], ["As", -0.01, -3.71, 0.08], ["Se", -2.35, -3.72, 1.05], ["Se", -2.34, 3.72, 1.05], ["As", -2.15, 0.0, -4.03], ["Se", -0.72, 0.0, 4.55]]}}}, "notes": {"on all the methods": ["Charges from +1 to −1 were calculated, in a supercell of 50 atoms whose images lie 9.5 Å apart. There, at one mean-value k-point, away from Γ, VASP relaxed 55 defect structures with PBEsol, and then, with r²SCAN+rVV10, the best at each charge that the defect held. A relaxation stops, often at its first step in the second functional, once it is predicted to gain under 4 meV more in the first or 8 meV in the second (16 after its first step), and that gain is counted. One that runs out of steps may have up to 50 meV left. The size correction (after Kumagai and Oba) uses a static permittivity of 13 to 101 by axis. Of the structures in PBEsol, 20 began from random distortions on the reported site, at charges of +1, 0 and −1. Where PBEsol left other forms near the best there, the lowest few were relaxed in r²SCAN+rVV10 too. Last, three in PBEsol began from the best structure of a nearby charge. That stage, with its finds carried to nearby charges, lowered the first supercell's own state by 0.07 eV at +1. Since the first supercell's size can decide between close structures, three more of them, at a charge of +1, were relaxed in r²SCAN+rVV10 in a larger one too. No clearly lower state came of that. Each of two sites of As had its own search through the charges. The numbers here are for the site As2, on which the defect costs least in r²SCAN+rVV10, to within 0.05 eV, at a charge of +1.", "The levels on the other site are only for information, and are from r²SCAN+rVV10's energies in the first supercell, counted from HSE06's valence-band top. On As1 it costs 0.16 eV less in mid-gap, and has (+1/−1) at 0.15 eV.", "Only the nearest neighbours are listed, so longer bonds may be left out.", "An element's sites are numbered in the order in which the structure lists them.", "Every value leaves out spin–orbit coupling, which in r²SCAN+rVV10 hardly changes the host's gap.", "The host was relaxed with its symmetry kept. On a coarser k-mesh that both codes took, VASP's gap with the supercell's PAW files differs from our DFT code's in HSE06 by −0.013 eV (−1.2%), and in DD-RSH-CAM by +0.009 eV (+0.9%).", "DD-RSH-CAM's share of exact exchange comes from the electronic permittivity in r²SCAN, and wasn't made self-consistent. Fitted to the screening in the random-phase approximation on r²SCAN's bands, its inverse range is 1.22 Å⁻¹.", "The search can still miss a lower structure. In 91 settled defects of a random sample, twelve further random starting structures at each charge that they held lowered the least energy at some Fermi level by over 0.1 eV in 11, in r²SCAN's first supercell. The median of those falls was 0.4 eV (17% of the gap), and the largest 1.9 eV. Counting unstable charges too, 27 of 424 states fell by over 0.1 eV. This record's values include no such further random structures.", "At a charge of +1, the stage with random starts replaced the search's earlier state, for a gain of under 0.5 eV. That earlier state may not have gone on to any larger supercell or hybrid, where it could be the lower. ", "To scale any error here, 0.1 eV is 9.4% of this crystal's gap in HSE06. The tests and other runs of ours that the methods' notes cite mostly used earlier builds of the programs."], "on r²SCAN+rVV10": ["Aligned by the mean electrostatic potential, HSE06's valence-band top lies 0.15 eV below r²SCAN+rVV10's, and its conduction-band bottom 0.17 eV above r²SCAN+rVV10's, whose gap is 0.74 eV with the supercell's settings. Unless it is said below, a deep level stays put while those edges move, so its depth changes by that edge's shift.", "With r²SCAN+rVV10, VASP also relaxed the states that are stable or nearly so in a larger supercell, of 100 atoms whose images lie 13.7 Å apart, and corrected them likewise. That changed their energies by +0.23 eV at +1, +0.04 eV at 0 and +0.05 eV at −1. In that cell they and the perfect crystal were last relaxed with four k-points in place of one, which by itself changed their energies by up to 0.01 eV. The results include those changes, while the structures and the relaxation that follows a capture are the first cell's. Any other charge takes the change of the nearest one that was repeated. Counting from the valence-band top, the first cell alone gave (+1/−1) at 0.51 eV. A still larger cell might move (+1/0) by up to as much again, either way.", "At a charge of −1, it has 6 Se at 2.62 to 2.84 Å, where As had 6 Se at 2.53 to 2.85 Å. At a charge of 0, with one unpaired electron, it has 6 Se at 2.54 to 2.78 Å, where As had 6 Se at 2.53 to 2.85 Å. At a charge of +1, it has 4 Se at 2.37 to 2.40 Å, where As had 6 Se at 2.53 to 2.85 Å (of which 2 Se are now 3.66 Å away), and lies 0.8 Å off the site.", "At a charge of 0 the defect can capture an electron from the conduction-band bottom, which frees 0.56 eV. The atoms then move, by 2.0 amu^½ Å in mass-weighted distance, and give 0.20 eV to phonons, so the emission peaks at 0.36 eV. Of that relaxation, 0.07 eV is the correction for the cell's size, mostly for the ions' polarisation beyond it. The motion and its forces are only those within the cell. By the forces that set off that motion, the phonons' mean energy is 20 meV, and so the Huang–Rhys factor is 9.8. That makes the band 0.15 eV wide at half its height in the cold, and 0.24 eV at 300 K. The two states' parabolas cross 0.17 eV up, which is the classical barrier to capture without light. Any error in HSE06's gap passes into these energies. Stiff modes rule the phonons' mean energy, so the Huang–Rhys factor is a lower bound. In our tests of an earlier version of this method in GaN, emission peaks were 0.15 to 0.9 eV too low, or 4 to 26% of its gap.", "With the Fermi level less than 0.03 eV below the conduction-band bottom its energy is below zero, so it would form until it had pushed the Fermi level back.", "The charge 0 is stable by only 0.08 eV, which is within this method's error, so it may not be stable at all.", "The chemical potentials rest on energies at 0 K in r²SCAN+rVV10, by our DFT code, of the elements, the host and any competing phases, each relaxed within its symmetry and searched for lower magnetic states in small cells. Those phases were picked from lists of known and predicted crystals by earlier calculations and learned potentials' estimates, so one may have been missed. Unmeasured cells that seem to be only the host with a little of the guest weren't counted.", "By these energies, which may misrank them, this crystal lies at least 14 meV per atom above another form of its formula. Competing phases that are at least four fifths that formula were raised by as much for that part of their atoms, or that difference would count many times over."], "on HSE06": ["Our DFT code then relaxed the perfect cell and four of the defect's structures in HSE06, on the same lattice but without dispersion forces. The perfect cell's atoms moved by up to 0.03 Å, which gained 0.09 eV, and the defect's structures were given the same moves beforehand. The valence-band top and the gap of 1.02 eV are HSE06's by our DFT code for the crystal's own cell, whose atoms were relaxed likewise, but on a k-mesh and with its symmetry kept. That narrowed the gap by 0.04 eV.", "At each structure's end our DFT code searched for a lower electronic state, with the net spin free. The atoms were held in that search, so it can miss a state that is lower only once they have moved. For the states that count it found none more than 0.03 eV lower.", "At a charge of +1 the defect was also relaxed from the structure and spin that it has in DD-RSH-CAM, which gave no clearly lower state that it holds tightly.", "With r²SCAN+rVV10, VASP also relaxed the states that are stable or nearly so in a larger supercell, of 100 atoms whose images lie 13.7 Å apart, and corrected them likewise. That changed their energies by +0.23 eV at +1, +0.04 eV at 0 and +0.05 eV at −1. In that cell they and the perfect crystal were last relaxed with four k-points in place of one, which by itself changed their energies by up to 0.01 eV. HSE06 wasn't run in that cell, and its energies at those charges are given the same changes. A still larger cell might move a level by up to as much again, either way. Any other charge takes the change of the nearest one that was repeated.", "As the Fermi level rises through the gap, the defect's charge goes from +1 to −1. (+1/−1) lies 0.59 eV above the valence-band top and 0.44 eV below the conduction-band bottom. It takes more than one electron at once, but there the charge 0 lies 0.09 eV higher, so near that a negative U isn't shown.", "Counting from the valence-band top, the study from r²SCAN+rVV10's energies, in HSE06's gap of 1.06 eV on r²SCAN's structure, has (+1/0) at 0.35 eV; (0/−1) at 0.50 eV.", "At a charge of −1, it has 6 Se at 2.64 to 2.83 Å, where As had 6 Se at 2.51 to 2.85 Å. At a charge of +1, it has 4 Se at 2.36 Å, where As had 6 Se at 2.51 to 2.85 Å (of which 2 Se are now 3.63 to 3.77 Å away), and lies 0.8 Å off the site.", "The defect's own relaxation in HSE06 gained 0.21 eV at +1, 0.01 eV at 0 and 0.02 eV at −1.", "The following capture's numbers are only for information, and aren't settled, since one of its two states isn't counted as stable. At a charge of 0 the defect can capture an electron from the conduction-band bottom, which frees 0.53 eV. The atoms then move, by 2.6 amu^½ Å in mass-weighted distance, and give 0.30 eV to phonons, so the emission peaks at 0.23 eV. Of that relaxation, 0.08 eV is the correction for the cell's size, mostly for the ions' polarisation beyond it. The motion and its forces are only those within the cell. By the forces that set off that motion, the phonons' mean energy is 20 meV, and so the Huang–Rhys factor is 15. That makes the band 0.18 eV wide at half its height in the cold, and 0.30 eV at 300 K. The two states' parabolas cross 0.04 eV up, which is the classical barrier to capture without light. Any error in HSE06's gap passes into these energies. This capture is at the level (0/−1), 0.49 eV above the valence-band top and 0.53 eV below the conduction-band bottom. That isn't among the levels above, since the state at a charge of 0 misses being stable by 0.09 eV where it comes nearest. In that state, with one unpaired electron and 73% of the atoms' spin on one Ge and six Se, it has 6 Se at 2.53 to 2.76 Å, where As had 6 Se at 2.51 to 2.85 Å."], "on DD-RSH-CAM": ["Our DFT code then relaxed the perfect cell and four of the defect's structures in DD-RSH-CAM, on the same lattice but without dispersion forces. The perfect cell's atoms moved by up to 0.02 Å, which gained 0.05 eV, and the defect's structures were given the same moves beforehand. The valence-band top and the gap of 0.94 eV are DD-RSH-CAM's by our DFT code for the crystal's own cell, whose atoms were relaxed likewise, but on a k-mesh and with its symmetry kept. That narrowed the gap by 0.02 eV. DD-RSH-CAM's share of exact exchange falls from 100% at short range to 6% at long range, which is the inverse of the crystal's electronic permittivity, and is half way between at 0.4 Å.", "At each structure's end our DFT code searched for a lower electronic state, with the net spin free. The atoms were held in that search, so it can miss a state that is lower only once they have moved. For the states that count it found none more than 0.03 eV lower.", "At a charge of +1 the defect was also relaxed from the structure and spin that it has in HSE06, which gave no clearly lower state that it holds tightly.", "With r²SCAN+rVV10, VASP also relaxed the states that are stable or nearly so in a larger supercell, of 100 atoms whose images lie 13.7 Å apart, and corrected them likewise. That changed their energies by +0.23 eV at +1, +0.04 eV at 0 and +0.05 eV at −1. In that cell they and the perfect crystal were last relaxed with four k-points in place of one, which by itself changed their energies by up to 0.01 eV. DD-RSH-CAM wasn't run in that cell, and its energies at those charges are given the same changes. A still larger cell might move a level by up to as much again, either way. Any other charge takes the change of the nearest one that was repeated.", "As the Fermi level rises through the gap, the defect's charge goes from +1 to −1. (+1/−1) lies 0.48 eV above the valence-band top and 0.46 eV below the conduction-band bottom. It takes more than one electron at once, but there the charge 0 lies 0.00 eV higher, so near that a negative U isn't shown.", "Counting from the valence-band top, the study from r²SCAN+rVV10's energies, in HSE06's gap of 1.1 eV, has (+1/0) at 0.35 eV; (0/−1) at 0.50 eV. That puts (+1/0) 0.71 eV and (0/−1) 0.56 eV below HSE06's conduction-band bottom.", "At a charge of −1, it has 6 Se at 2.65 to 2.82 Å, where As had 6 Se at 2.52 to 2.84 Å. At a charge of +1, it has 4 Se at 2.37 Å, where As had 6 Se at 2.52 to 2.84 Å (of which 2 Se are now 3.71 to 3.74 Å away), and lies 0.8 Å off the site.", "The defect's own relaxation in DD-RSH-CAM gained 0.08 eV at +1, 0.01 eV at 0 and 0.02 eV at −1.", "The following capture's numbers are only for information, and aren't settled, since one of its two states isn't counted as stable. At a charge of −1 the defect can capture a hole from the valence-band top, which frees 0.48 eV. The atoms then move, by 2.5 amu^½ Å in mass-weighted distance, and give 0.21 eV to phonons, so the emission peaks at 0.26 eV. Of that relaxation, 0.06 eV is the correction for the cell's size, mostly for the ions' polarisation beyond it. The motion and its forces are only those within the cell. By the forces that set off that motion, the phonons' mean energy is 18 meV, and so the Huang–Rhys factor is 12. That makes the band 0.15 eV wide at half its height in the cold, and 0.25 eV at 300 K. The two states' parabolas cross 0.08 eV up, which is the classical barrier to capture without light. Any error in DD-RSH-CAM's gap passes into these energies. This capture is at the level (0/−1), 0.48 eV above the valence-band top and 0.46 eV below the conduction-band bottom. That isn't among the levels above, since the state at a charge of 0 misses being stable by 0.00 eV where it comes nearest. In that state, with one unpaired electron and 70% of the atoms' spin on one Ge and six Se, it has 6 Se at 2.54 to 2.75 Å, where As had 6 Se at 2.52 to 2.84 Å."]}, "run_times": ["HSE06 single point, with a search for lower states, in our DFT code, 2 runs (50 atoms): 231 to 237 s each on 8 vCPUs (AMD EPYC, Intel Xeon).", "HSE06 relaxation, with a search for lower states, in our DFT code, 6 runs (50 atoms): 121 to 1,132 s each on 8 vCPUs (AMD EPYC, Intel Xeon).", "HSE06 band edges of the host in our DFT code (10 atoms): 22 s on 16 vCPUs (AMD EPYC).", "HSE06 relaxation of the host's own cell in our DFT code (10 atoms): 69 s on 8 vCPUs (AMD EPYC).", "HSE06 band edges of the host in our DFT code (10 atoms): 39 s on 8 vCPUs (AMD EPYC).", "DD-RSH-CAM single point, with a search for lower states, in our DFT code, 2 runs (50 atoms): 186 to 458 s each on 8 vCPUs (AMD EPYC, Intel Xeon).", "DD-RSH-CAM relaxation, with a search for lower states, in our DFT code, 6 runs (50 atoms): 165 to 1,602 s each on 8 vCPUs (AMD EPYC, Intel Xeon).", "DD-RSH-CAM band edges of the host in our DFT code (10 atoms): 30 s on 16 vCPUs (AMD EPYC).", "DD-RSH-CAM relaxation of the host's own cell in our DFT code (10 atoms): 66 s on 8 vCPUs (AMD EPYC).", "DD-RSH-CAM band edges of the host in our DFT code (10 atoms): 181 s on 8 vCPUs (Intel Xeon).", "HSE06 single point of a reference in our DFT code, 2 runs (2 atoms): 16 to 28 s each on 8 vCPUs (AMD EPYC).", "r²SCAN+rVV10 single point, with a search for lower states, in our DFT code, 4 runs (50 atoms): 43 to 229 s each on 8 vCPUs (AMD EPYC, Intel Xeon).", "r²SCAN+rVV10 single point of a reference in our DFT code, 2 runs (2 atoms): 3 to 7 s each on 8 vCPUs (AMD EPYC, Intel Xeon)."]}